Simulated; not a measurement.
{"series": "Al(CH3)2* + TiCl4* → Al(CH3)2Cl* + TiCl3*, on the clean faces of conductors", "what_changes": "the face", "about": "These values are gathered from the members' own records, and the series may have further members that aren't given here. A pair of members is compared in the methods that have both. The methods disagree on it if two put it in opposite orders, each by more than any stated margin, and it's otherwise too close to tell if one is within that margin. Signs are counted likewise. A percentage is null where the mean size is within the margin. Agreement between methods doesn't show that they're right.", "quantities": [{"quantity": "the reaction's energy, in eV", "methods_and_checks": ["Plane-wave PAW DFT. rev-vdW-DF2 made the structures and vibrations, from starts that learned potentials proposed, and r²SCAN+rVV10, optB88-vdW and RPBE are single points on those structures. optB88-vdW is close kin to rev-vdW-DF2, so their agreement shows little, and RPBE has no dispersion, so it binds large fragments too weakly. A star marks what is adsorbed. Each fragment is alone in its cell on a clean face, where a film that grows is crowded and rough. Energies are electronic, with no zero-point energy unless they say so. Against 9 binding energies of H, O and small molecules on Ru, Rh and Ir, derived from measurements, the mean absolute error was 0.33 eV (29% of the mean size) in rev-vdW-DF2, 0.49 (43%) in r²SCAN+rVV10, 0.33 (29%) in optB88-vdW and 0.29 (25%) in RPBE. In rev-vdW-DF2, all of them were too strong. RPBE's error is mostly that of NH₃ and two alkanes, which it binds too weakly or not at all. In rev-vdW-DF2, 7 differences between them of over 0.2 eV (0.61 on average) were 25% off, and 100% had the right sign. So rev-vdW-DF2 missed our pass mark (0.2 eV and 25%, with differences under 50% off and 85% right in sign). Trends between faces are barely tested. No measured case had a halogen, a precursor or a large ligand, or was on Mo or a compound. In all 26 whole reactions that were checked against tabulated enthalpies (of metal halides, carbonyls and RuO₄), all four methods put the way from the gaseous precursor to the film too far uphill, by a mean 1.6 to 1.9 eV a molecule (47% to 57% of the mean size). Their spread doesn't show this error, and how it's shared among the steps is unknown."], "members": [{"member": "Al₃Ti(110)", "note": "TiCl3* has a moment in r²SCAN+rVV10 that differs from rev-vdW-DF2's by over 2 μB, so that energy may include the slab's own magnetism.", "rev-vdW-DF2": 0.46, "r²SCAN+rVV10": 0.41, "optB88-vdW": 0.46, "RPBE": 0.39}, {"member": "γ-TiAl(110)", "note": "TiCl3* has a moment, but r²SCAN+rVV10 would make the whole slab a magnet. So that method ran without spin, and its energy includes rev-vdW-DF2's change with spin, of -0.01 eV. TiCl3* has a moment in RPBE that differs from rev-vdW-DF2's by over 2 μB, so that energy may include the slab's own magnetism.", "rev-vdW-DF2": 0.09, "r²SCAN+rVV10": 0.07, "optB88-vdW": 0.11, "RPBE": -0.02}], "agreement": {"margin": 0.05, "all methods but RPBE": {"on_each_member's_sign": {"agree": 2, "disagree": 0}, "on_each_pair's_order": {"agree": 1, "disagree": 0}}, "all methods": {"on_each_member's_sign": {"agree": 1, "disagree": 0, "too_close_to_tell": 1}, "on_each_pair's_order": {"agree": 1, "disagree": 0}}, "r²SCAN+rVV10 against rev-vdW-DF2": {"on_each_member's_sign": {"agree": 2, "disagree": 0}, "on_each_pair's_order": {"agree": 1, "disagree": 0}, "mean_difference": -0.035, "mean_absolute_difference_as_percent_of_the_mean_size": 12.7, "mean_absolute_difference_in_changes_between_members_as_percent_of_their_mean_size": 8.1}, "optB88-vdW against rev-vdW-DF2": {"on_each_member's_sign": {"agree": 2, "disagree": 0}, "on_each_pair's_order": {"agree": 1, "disagree": 0}, "mean_difference": 0.01, "mean_absolute_difference_as_percent_of_the_mean_size": 3.6, "mean_absolute_difference_in_changes_between_members_as_percent_of_their_mean_size": 5.4}, "RPBE against rev-vdW-DF2": {"on_each_member's_sign": {"agree": 1, "disagree": 0, "too_close_to_tell": 1}, "on_each_pair's_order": {"agree": 1, "disagree": 0}, "mean_difference": -0.09, "mean_absolute_difference_as_percent_of_the_mean_size": 32.7, "mean_absolute_difference_in_changes_between_members_as_percent_of_their_mean_size": 10.8}}}, {"quantity": "the barrier, as the rise from the reactants to the highest of them, the top and the products, in eV", "methods_and_checks": ["Plane-wave PAW DFT. rev-vdW-DF2 made the structures and vibrations, from starts that learned potentials proposed, and r²SCAN+rVV10, optB88-vdW and RPBE are single points on those structures. optB88-vdW is close kin to rev-vdW-DF2, so their agreement shows little, and RPBE has no dispersion, so it binds large fragments too weakly. A star marks what is adsorbed. Each fragment is alone in its cell on a clean face, where a film that grows is crowded and rough. Energies are electronic, with no zero-point energy unless they say so. Against 15 barriers of small molecules on Ru, Rh, Ir and NiAl, derived from measurements (three are those of functionals that match molecular beams, one of them RPBE), the mean absolute error was 0.41 eV (46% of the mean size) in rev-vdW-DF2, 0.50 (55%) in r²SCAN+rVV10, 0.35 (39%) in optB88-vdW and 0.16 (18%) in RPBE. On average rev-vdW-DF2 put the 7 from the gas 0.56 eV (77%) too low, the 5 splittings on the surface 0.29 eV (31%) too low and the 3 recombinations 0.28 eV (22%) too high. In rev-vdW-DF2, 29 differences between them of over 0.2 eV (0.87 on average) were 58% off, and 86% had the right sign. So rev-vdW-DF2 missed our pass mark (0.2 eV and 25%, with differences under 50% off and 85% right in sign). RPBE met it. Trends between faces are barely tested. No measured case had a halogen, a precursor or a large ligand, or was on Mo or a silicide. In all 26 whole reactions that were checked against tabulated enthalpies (of metal halides, carbonyls and RuO₄), all four methods put the way from the gaseous precursor to the film too far uphill, by a mean 1.6 to 1.9 eV a molecule (47% to 57% of the mean size). Their spread doesn't show this error, and how it's shared among the steps is unknown."], "members": [{"member": "Al₃Ti(110)", "note": "Further bonds part past its top. TiCl3* has a moment in r²SCAN+rVV10 that differs from rev-vdW-DF2's by over 2 μB, so that energy may include the slab's own magnetism. The top has a moment in r²SCAN+rVV10 that differs from rev-vdW-DF2's by over 2 μB, so that energy may include the slab's own magnetism.", "rev-vdW-DF2": 0.52, "r²SCAN+rVV10": 0.5, "optB88-vdW": 0.5, "RPBE": 0.6}, {"member": "γ-TiAl(110)", "note": "On the lowest proposed path DFT couldn't converge this step's saddle, so the barrier is only an estimate, which may be too high or too low. TiCl3* has a moment, but r²SCAN+rVV10 would make the whole slab a magnet. So that method ran without spin, and its energy includes rev-vdW-DF2's change with spin, of -0.01 eV. TiCl3* has a moment in RPBE that differs from rev-vdW-DF2's by over 2 μB, so that energy may include the slab's own magnetism. The top has a moment, but r²SCAN+rVV10 would make the whole slab a magnet. So that method ran without spin, and its energy includes rev-vdW-DF2's change with spin, of -0.00 eV. The top has a moment in RPBE that differs from rev-vdW-DF2's by over 2 μB, so that energy may include the slab's own magnetism.", "rev-vdW-DF2": 0.39, "r²SCAN+rVV10": 0.37, "optB88-vdW": 0.4, "RPBE": 0.41}], "agreement": {"margin": 0.05, "all methods but RPBE": {"on_each_member's_sign": {"agree": 2, "disagree": 0}, "on_each_pair's_order": {"agree": 1, "disagree": 0}}, "all methods": {"on_each_member's_sign": {"agree": 2, "disagree": 0}, "on_each_pair's_order": {"agree": 1, "disagree": 0}}, "r²SCAN+rVV10 against rev-vdW-DF2": {"on_each_member's_sign": {"agree": 2, "disagree": 0}, "on_each_pair's_order": {"agree": 1, "disagree": 0}, "mean_difference": -0.02, "mean_absolute_difference_as_percent_of_the_mean_size": 4.4, "mean_absolute_difference_in_changes_between_members_as_percent_of_their_mean_size": 0.0}, "optB88-vdW against rev-vdW-DF2": {"on_each_member's_sign": {"agree": 2, "disagree": 0}, "on_each_pair's_order": {"agree": 1, "disagree": 0}, "mean_difference": -0.005, "mean_absolute_difference_as_percent_of_the_mean_size": 3.3, "mean_absolute_difference_in_changes_between_members_as_percent_of_their_mean_size": 23.1}, "RPBE against rev-vdW-DF2": {"on_each_member's_sign": {"agree": 2, "disagree": 0}, "on_each_pair's_order": {"agree": 1, "disagree": 0}, "mean_difference": 0.05, "mean_absolute_difference_as_percent_of_the_mean_size": 11.0, "mean_absolute_difference_in_changes_between_members_as_percent_of_their_mean_size": 46.2}}}]}